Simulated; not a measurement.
{"formula": "V4Mo3Al", "space_group": "P4/mmm", "property": "optical response and colour of a metal", "method": {"name": "r²SCAN", "program": "dft", "known_error": "In our tests on 21 metals, its reflectance near 633 nm missed the measured one by 4 percentage points in the median, but by 19 to 28 in copper, TiN and AuAl₂, and in an earlier test by 38 in VN."}, "notes": ["The spectrum is that of independent particles, without local fields or spin–orbit coupling. The free electrons' damping isn't calculated, but taken as 0.1 eV. The transitions between bands are smeared by 0.1 eV, and their lifetimes, which would smooth peaks and dips, are left out.", "A reflectance is a flat surface's at normal incidence, and the colour is that of its mirror reflection in daylight. They and ε are means over polarisations. The film is free-standing and has that mean ε, and the sunlight is AM1.5G. The sphere is far smaller than the wavelength, and a value for a range is a mean over photon energy.", "The lowest plasmon is taken as the first energy at which ε₁ rises through zero with an ε₂ under 2, or under 5 if that zero is sharp. The strongest peak of energy loss can lie far higher. Over 8 eV ε₁ often grazes zero, so the plasmon can be many eV wide, and another zero could have counted. Its energy hasn't been tested against measurement."], "structure": {"cell": {"a": 4.34, "c": 6.083}, "sites": [["V", "4i", 0, 0.5, 0.2413], ["Mo", "1a", 0, 0, 0], ["Mo", "1b", 0, 0, 0.5], ["Mo", "1c", 0.5, 0.5, 0], ["Al", "1d", 0.5, 0.5, 0.5]], "relaxed_in": "r²SCAN", "starting_structure": "a calculated one from the Alexandria database"}, "values": {"unscreened_plasma_energy_of_free_electrons_eV": 4.07, "least_unscreened_plasma_energy_over_polarisations_eV": 3.6, "polarisation_of_plasmon_and_onset": "along c", "lowest_plasmon_eV": 15.84, "interband_onset_eV": null, "reflectance_percent": {"450 nm": 58, "550 nm": 57, "633 nm": 62, "650 nm": 63}, "permittivity_at_633_nm": {"ε1": -4.3, "ε2": 28}, "interband_ε2": {"0.5 eV": 79, "0.75 eV": 60, "1 eV": 64, "1.25 eV": 57, "1.5 eV": 47, "2 eV": 27, "3 eV": 25, "5 eV": 13}, "plasmonic_quality_−ε1/ε2_at_633_nm": 0.15, "colour_CIELAB": {"L*": 81, "a*": 3, "b*": 0, "C*": 3}, "sunlight_absorbed_by_an_opaque_piece_percent": 35, "daylight_through_a_10_nm_film_percent": 16, "width_of_hyperbolic_range_eV": 0.0, "absorption_of_a_small_sphere_in_water_um2_per_um3": {"400 to 700 nm": 9.7, "700 to 1350 nm": 2.8}, "mean_interband_ε2_from_800_to_2500_nm": 59}, "ground_state": {"method": "r²SCAN", "program": "dft", "energy_above_hull_meV_per_atom": 42, "magnetic_order": "none"}, "notes_on_the_results": {"notes": ["The free electrons' plasma energy is 4.07 eV (3.6 across c and 4.9 along c). The plasmon is given for light polarised along c, where the crystal conducts best. That polarisation's ε₁ first rises through zero at 2.21 eV, but with an ε₂ of 23 that is too damped to count as a plasmon. The lowest zero that is sharp, or has little loss, is the plasmon at 15.84 eV.", "For light polarised along c, the ε₂ of the transitions between bands is already over 1 at 0.3 eV, the lowest energy that is looked at, so no onset is given. A clear window, in which it stays under 1 just above the plasmon, is looked for only where the plasmon lies under 5 eV.", "The absorption of a small sphere of it in water has no strong, clear peak between 0.5 and 5 eV, but rises to 35 μm² per μm³ by 5 eV. The sphere's plasmon needs ε₁ near −3.5 and a small ε₂.", "From 0.60 eV to 1.32 eV, ε₁ is negative for one polarisation and positive for another, and that is the widest of several such stretches. But to count as hyperbolic it has to be larger in size than ε₂ in both, and no such range is 0.05 eV wide. Within that stretch it comes nearest at 0.72 eV, where ε is 17 + 61i across c and −19 + 70i along c."]}, "run_times": {"this_property": ["r²SCAN single point with independent-particle optics (8 atoms, 490 k-points, 245-point k-mesh for the optics, 121 bands, k·p interpolation between the k-points): 65 s on 4 vCPUs (AMD EPYC)."]}}